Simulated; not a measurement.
{"formula": "EuNi2P4", "space_group": "Fddd", "property": "orbital make-up of the electronic states", "method": {"name": "r²SCAN, with Löwdin's projections of the states", "program": "our DFT code", "known_error": "In our tests on 61 crystals, our DFT code and VASP agreed within 0.05 eV on a centre and 1 point on a share nine times in ten, but another choice of orbitals often changes a share by 10 to 60% of itself, and typically moves a centre by 0.1 eV, or by 0.3 for an early metal's d and 0.7 for a metal's p."}, "notes": ["Our DFT code projects the states on free atoms' orbitals, made orthogonal by Löwdin's method, and our own script averages over energy, so counts and shares are approximate.", "A shell's centre is the mean energy of the middle 80% of its filled states, over all its element's atoms, and its marks are the means around their 10% and 90% points. Its count includes its share of the bonds, so a formally empty shell has one too.", "Energies are from the Fermi level, and states are counted down to −12 eV, or −17 for Eu 5d and P 3p. A shell may have gaps between its marks, so its centre is a mean and needn't be a level. Weight in a distant band can pull a mark far out, and the centre too.", "Densities of states are of both spins, and are converged to about 5%, except beside narrow peaks and in dips. Those at the Fermi level are averaged over about 0.1 eV, so beside a steep edge they take in its tail.", "The rest of the states lies in shells that aren't named, such as most elements' outer s, or in no orbital, as between the atoms. Most metals' empty p shells aren't projected on, so their neighbours' counts and shares take in part of that weight.", "The d shell of Eu is wide enough to take in part of the neighbours' states, so its weight in the filled states and at the Fermi level can be too high.", "These states are calculated without spin–orbit coupling, which would split Eu 4f.", "The remaining notes are on the crystal's structure and ground state.", "r²SCAN puts Eu's filled 4f levels too high, which narrows the gap of a compound of divalent Eu or closes it, and its volume can be 5% too small.", "r²SCAN can choose the wrong magnetic order in a metal."], "caution": "The crystal's structure or ground state is in some doubt; see the notes after the results.", "structure": {"origin_choice": 2, "cell": {"a": 5.163, "b": 9.336, "c": 18.961}, "sites": [["Eu", "8a", 0.125, 0.125, 0.125], ["Ni", "16g", 0.125, 0.125, 0.5042], ["P", "32h", 0.064, 0.317, 0.569]], "relaxed_in": "r²SCAN", "starting_structure": "a calculated one from the Open Quantum Materials Database"}, "values": {"filled_shells": {"Eu 5d": {"electrons_per_atom": 1.7, "centre_eV": null, "lower_mark_eV": null, "upper_mark_eV": -0.7}, "Eu 4f": {"electrons_per_atom": 6.8, "centre_eV": -0.47, "lower_mark_eV": -0.7, "upper_mark_eV": -0.3}, "Ni 3d": {"electrons_per_atom": 8.9, "centre_eV": -2.55, "lower_mark_eV": -4.6, "upper_mark_eV": -0.9}, "P 3p": {"electrons_per_atom": 3.5, "centre_eV": -4.87, "lower_mark_eV": -9.0, "upper_mark_eV": -1.5}}, "states_at_the_fermi_level_per_eV_per_atom": 0.41, "mean_states_per_eV_per_atom_in_ranges_from_the_fermi_level": {"−1.5 to 0 eV": 1.2, "−0.3 to 0 eV": 0.68, "0 to 0.3 eV": 0.35, "0 to 1.5 eV": 0.26}, "shares_at_the_fermi_level_percent": {"Ni 3d": 33, "P 3p": 30, "Eu 4f": 21, "Eu 5d": 7, "the rest": 9}, "states_at_the_fermi_level_per_eV_per_atom_of_its_element": {"Eu 5d": 0.21, "Eu 4f": 0.59, "Ni 3d": 0.47, "P 3p": 0.22}}, "ground_state": {"method": "r²SCAN", "program": "our DFT code", "energy_above_hull_meV_per_atom": 0, "magnetic_order": "antiferromagnetic", "kind_of_order_is_decided_in_this_method": false}, "notes_on_the_results": {"notes": ["Part of Eu 5d lies far down, among the s bands, which pull its lower mark down to −13.1 eV, and can pull its centre too, which comes out at −4.75 eV, so neither is given as a value.", "Within 1.5 eV of the Fermi level the density of states, per eV and atom and averaged over about 0.1 eV, is highest (3.10) at −0.45 eV. It stays above half of that from −0.68 to −0.28 eV. Within 1.5 eV of the Fermi level it is lowest (0.16) at +1.25 eV.", "The remaining notes are on the crystal's structure and ground state.", "The magnetic order is undecided, since the lowest states are too close to rank with confidence."]}, "run_times": {"this_property": ["Our DFT code, r²SCAN single point with density of states (28 atoms, 112 k-points, 728-point k-mesh for the density of states, spin-polarised): 4.2 min on 16 vCPUs (AMD EPYC)."]}}